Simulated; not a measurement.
{"formula": "LaIr2GeP", "space_group": "P4/nmm", "property": "electric field gradients and quadrupole couplings", "method": {"name": "r²SCAN", "program": "dft", "known_error": "These runs use's own PAW data, which differ from the ground state's."}, "notes": ["The gradients are for atoms at rest. Vzz is the tensor's principal value of largest size. A coupling is the size of eQVzz/h, for the isotope's tabulated quadrupole moment Q (Stone, IAEA, INDC(NDS)-0833, 2021). A site's number counts its element's sites in the structure's order.", "Spin–orbit coupling is left out, which can move the gradients at and beside Ir. In our tests it moved some heavy elements' by next to nothing, and Bi's in Bi₂Se₃ by over half."], "caution": "Some of these results are doubtful; see the notes after them.", "structure": {"origin_choice": 2, "cell": {"a": 4.175, "c": 10.124}, "sites": [["La", "2c", 0.25, 0.25, 0.2509], ["Ir", "2a", 0.75, 0.25, 0], ["Ir", "2c", 0.25, 0.25, 0.639], ["Ge", "2b", 0.75, 0.25, 0.5], ["P", "2c", 0.25, 0.25, 0.8677]], "relaxed_in": "r²SCAN", "starting_structure": "a calculated one from the Open Quantum Materials Database"}, "values": {"sites": {"La": {"Vzz_1e21_V_per_m2": 6.2, "asymmetry": 0.0, "isotope": "139La", "quadrupole_coupling_size_MHz": 30.9, "highest_NQR_line_MHz": 6.62}, "Ir1": {"Vzz_1e21_V_per_m2": -11.6, "asymmetry": 0.0, "Vzz_axis": "along c", "isotope": "191Ir", "quadrupole_coupling_size_MHz": 229, "highest_NQR_line_MHz": 114}, "Ir2": {"Vzz_1e21_V_per_m2": -3.74, "asymmetry": 0.0, "Vzz_axis": "along c (towards a neighbouring P)", "isotope": "191Ir", "quadrupole_coupling_size_MHz": 73.7, "highest_NQR_line_MHz": 36.9}, "Ge": {"Vzz_1e21_V_per_m2": -6.89, "asymmetry": 0.0, "isotope": "73Ge", "quadrupole_coupling_size_MHz": 32.7, "highest_NQR_line_MHz": 5.44}, "P": {"Vzz_1e21_V_per_m2": -1.78, "asymmetry": 0.0}}}, "ground_state": {"method": "r²SCAN", "program": "dft", "energy_above_hull_meV_per_atom": 35, "magnetic_order": "none"}, "notes_on_the_results": {"notes": ["By Löwdin's projections in the DFT code, Ir1's d orbitals hold 8.04 electrons, and dxy + dx²−y² − (dxz + dyz)/2 − dz² is −0.21, with z along the axis of Vzz; Ir2's d orbitals hold 8.09 electrons, and dxy + dx²−y² − (dxz + dyz)/2 − dz² is +0.03, with z along the axis of Vzz. These counts move charge from anions to cations, so they compare only between sites with like neighbours, and to about 0.03 electron. A positive imbalance makes Vzz more positive, but uneven p orbitals, which aren't counted, often outweigh it.", "The gradient at Ir1 and Ir2 is less sure than the known error says.", "At La, Ge and P, a coarser mesh of k-points may change the gradient by up to a quarter, or by 0.04 × 10²¹ V/m² where it is small."]}, "run_times": {"this_property": ["r²SCAN single point with electric field gradients (10 atoms, 2,250 k-points): 34 s on 4 vCPUs (AMD EPYC).", "r²SCAN single point with electric field gradients on a coarser k-mesh as a check (10 atoms, 1,024 k-points): 35 s on 4 vCPUs (Intel Xeon).", "r²SCAN single point (10 atoms, 486 k-points): 26 s on 4 vCPUs (AMD EPYC).", "Together these used 6.3 vCPU-minutes."]}}